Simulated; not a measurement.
{"formula": "Ti3O5(OH)2", "space_group": "C2/m", "property": "the band gap in LAK, TASK, mTASK or HLE17, semilocal stand-ins for a hybrid", "method": {"name": "a meta-GGA made for gaps, starting from the crystal as relaxed in r²SCAN+rVV10", "program": "VASP 6.6.1", "settings": {"functional": "mTASK"}, "run_in": "mTASK", "in_general": "Each meta-GGA is self-consistent on the ground state's structure and magnetic order, without spin–orbit coupling. Against measured gaps, our mean signed errors for s–p semiconductors and for insulators over 4.5 eV were: TASK +0.1 and −0.5 eV, mTASK +0.4 and +0.5, LAK −0.2 and −2.4, HLE17 −0.3 and −1.7, and r²SCAN −0.6 and −2.5. All were low for oxides with empty d shells, and TASK averaged −0.7 in oxides and fluorides. VASP gives the levels, and our own scripts find the band edges. Any check in GPAW calls Libxc through a wrapper of our own for LAK and HLE17, and makes some of its PAW files afresh."}, "structure": {"cell": {"a": 15.793, "b": 3.724, "c": 9.412, "beta": 98.29}, "sites": [["Ti", "4i", 0.1229, 0, 0.349], ["Ti", "4i", 0.1736, 0, 0.0172], ["Ti", "4i", 0.2286, 0, 0.7162], ["O", "4i", 0.0131, 0, 0.3581], ["O", "4i", 0.0779, 0, 0.1165], ["O", "4i", 0.133, 0, 0.8322], ["O", "4i", 0.1695, 0, 0.545], ["O", "4i", 0.2393, 0, 0.244], ["O", "4i", 0.2936, 0, 0.9545], ["O", "4i", 0.3467, 0, 0.6699], ["H", "4i", 0.0163, 0, 0.104], ["H", "4i", 0.044, 0, 0.6983]], "relaxed_in": "r²SCAN+rVV10", "starting_structure": "a calculated one from the Materials Project"}, "values": {"band_gap_in_mTASK_in_eV": 4.19, "excess_of_the_least_direct_gap_over_the_band_gap_in_mTASK_in_eV": 0.06}, "notes_on_the_results": {"notes": ["Band gap in mTASK, by VASP, on the structure that r²SCAN+rVV10 gave: 4.19 eV, indirect, from a point near k = (0.14, 0.14, 0.15) to the zone-boundary point k = (1, 0, 0). The least direct gap is 4.25 eV, at a point near k = (0.2, 0, 0.13). Here k is in the reciprocal axes of the conventional cell.", "Band gap in r²SCAN+rVV10 itself, by our DFT code in the ground state: 3.54 eV, indirect, from a point near k = (0.22, 0.13, 0.2) to the zone-boundary point k = (1, 0, 0)."]}, "run_times": {"this_calculation": ["VASP, mTASK ground state and band-edge search (24 atoms, 36 k-points): 25 min on 16 vCPUs (AMD EPYC)."]}}